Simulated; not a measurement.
{"formula": "HfPd8", "space_group": "I4/mmm", "property": "relaxed structure and formation energy", "method": {"name": "r²SCAN", "program": "dft", "known_error": "On alloys and other crystals with few anions or none in our tests, it missed measured formation enthalpies by 0.05 eV per atom and volumes by 1.5% on average. Its competing phases and elements may have used any of our builds. Put on one zero, their energies agreed within 0.13 meV per atom in nine of ten, but about one magnetic run in fifty ended in another state."}, "notes": ["A learned potential took the relaxation's first steps, and DFT finished it. No distortion of lower symmetry was looked for, except any that an order of spins or orbitals brings, so the crystal may be unstable against one.", "The values with spin–orbit coupling rest on a further run, with no atom moved. All the others leave it out.", "The hull is built from a list of measured and predicted phases of these elements, in the same method. Most of those were relaxed by a learned potential and then loosely by DFT, which in a few left the potential's cell as it was.", "In our tests the cohesive energies of 22 transition metals missed by 0.4 eV per atom on average, and a compound carries its elements' errors in proportion.", "The states at the Fermi level are averaged over about 0.1 eV.", "A label such as Pd1 counts that element's sites, in the structure's order.", "The formation energy is relative to hcp Hf and fcc Pd (ferromagnetic in r²SCAN, unlike the real metal; the moments lower that metal by about 10 meV per Pd atom).", "Our list of phases has no other structure of this formula, so none was compared."], "values": {"formation_energy_eV_per_atom": -0.453, "energy_above_hull_meV_per_atom": 0, "cohesive_energy_eV_per_atom": 4.8, "band_gap_eV": 0.0, "states_at_fermi_level_per_eV_per_atom": 0.82, "unenhanced_sommerfeld_coefficient_mJ_per_K2_per_mol_of_atoms": 1.93, "density_g_per_cm3": 12.4, "volume_Å3_per_atom": 15.33, "magnetic_order": "none", "formation_energy_with_spin_orbit_eV_per_atom": -0.452, "band_gap_with_spin_orbit_eV": 0.0, "states_at_fermi_level_with_spin_orbit_per_eV_per_atom": 0.81, "dimensions_of_bonding": 3, "is_polar": false, "nearest_neighbours_Å": {"Hf–Pd": 2.78, "Pd–Pd": 2.78}, "neighbours": {"Hf": "12 Pd at 2.78 Å [cuboctahedron]", "Pd1": "10 Pd (6 at 2.78, 2 at 2.79 and 2 at 2.80 Å) and 2 Hf at 2.78 Å [cuboctahedron]", "Pd2": "1 Hf at 2.78 Å and 11 Pd at 2.78 to 2.81 Å [cuboctahedron]"}, "shortest_distances_of_other_pairs_Å": {"Hf–Hf": 3.94}, "lowest_mixture_of_other_formulas": [{"formula": "HfPd7", "space_group": "I4/mmm", "share_of_atoms": 0.889, "formation_energy_eV_per_atom": -0.49, "structure_is_from": "Alexandria"}, {"formula": "Pd", "share_of_atoms": 0.111}], "energy_above_that_mixture_meV_per_atom": -17}, "structure": {"cell": {"a": 8.366, "c": 3.943}, "sites": [["Hf", "2a", 0, 0, 0], ["Pd", "8h", 0.3339, 0.3339, 0], ["Pd", "8i", 0.3319, 0, 0]], "relaxed_in": "r²SCAN", "before_relaxation": {"source": "a calculated one from the Alexandria database", "space_group": "I4/mmm", "cell": {"a": 8.436, "c": 3.984}, "sites": [["Hf", "2a", 0, 0, 0], ["Pd", "8h", 0.3342, 0.3342, 0], ["Pd", "8i", 0.3317, 0, 0]]}}, "notes_on_the_results": {"notes": ["The relaxed crystal is itself among the listed phases, one from Alexandria.", "No lower state came from starting with parallel or opposed spins."]}, "run_times": {"relaxation_and_ground_state": ["The learned potential PET-MAD, first guess at the structure, which DFT may not use (9 atoms): 9 s on 4 vCPUs (Intel Xeon).", "r²SCAN single point, 11 runs (9 atoms): from 11 s (320 k-points, light settings) to 38 s (320 k-points, spin-polarised, light settings) on 4 vCPUs (AMD EPYC), summing to 3.7 min.", "r²SCAN single point, 7 runs (spin-polarised, light settings): from 9 s (18 atoms, 160 k-points) to 17 s (9 atoms, 320 k-points) on 16 vCPUs, summing to 91 s.", "r²SCAN relaxation (9 atoms, 320 k-points, 6 steps): 32 s on 4 vCPUs (AMD EPYC).", "r²SCAN single point with band energies (9 atoms, 320 k-points, bands at 159 k-points): 10 s on 16 vCPUs (AMD EPYC).", "r²SCAN single point with density of states (9 atoms, 192 k-points, 1,536-point k-mesh for the density of states): 26 s on 4 vCPUs (AMD EPYC).", "r²SCAN+SOC single point with density of states (9 atoms, 192 k-points, 1,536-point k-mesh for the density of states): 26 s on 16 vCPUs (AMD EPYC).", "Together these used 53 vCPU-minutes."]}}